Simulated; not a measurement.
{"material": "amorphous Sc₀.₉Ta₀.₁O₁.₆ on InGaAs₂", "family": "amorphous insulators on silicon, germanium and other cubic channels", "design": {"channel": "InGaAs2", "host": "Sc", "guest": "Ta", "share": 0.1, "nitrogen": 0}, "what": "one cell of amorphous Sc₀.₉Ta₀.₁O₁.₆", "formula": "Sc36Ta4O64", "method": "Quenched from the melt with the learned potential PET-MAD, which also gave the vibrations, and relaxed with its cell in r²SCAN (our DFT code). The gap with vibrations is from one snapshot, so its difference from the gap at rest is noisy. A gap is at Γ. It passes over one filled level for every 20 anions, and up to as many empty ones that are spread over fewer than ten atoms. The number of empty levels that are passed over is 0 in r²SCAN, 0 in HSE06, and in dielectric-dependent PBE0 0 at rest and 1 in the snapshot. So those four gaps may not all end on the same level. With no empty level passed over in each, and the same filled ones, the gaps would be 4.19, 5.33, 5.87 and 5.44 eV. Our DFT code is version 0.2.0, and VASP is version 6.6.1, in our patched build r10. PET-MAD gives forces in two ways, as the gradient of its energy and by a quicker direct prediction, which needn't agree with it. This cell was quenched with the gradient, and the glasses in the method's own check against measurements with the direct forces. The optical permittivity is from r²SCAN in VASP.", "check_against_measurements": {"summary": "This method failed its check, against internal photoemission from one group on 12 channels and photoemission from seven groups on silicon. Between channels, a change in the insulator's conduction edge over the channel's valence edge was 0.68 eV off (root mean square), where 0.5 was allowed and predicting no change gives 0.70. A change of insulator was 0.69 eV off for electrons, against 0.64, and 0.87 for holes, against 0.92. Without silica, both were about twice as far off as predicting no change. Against internal photoemission, the conduction edges of insulators other than silica lay 0.5 eV too low on silicon, on average, and 0.5 eV too high on germanium. Barriers for holes were 0.7 eV too high on average, and Al₂O₃'s and HfO₂'s on silicon 0.9 to 2.3 eV too high. Nine of the alloy channels weren't compared, SiGe among them. The channel's gap, which the barrier for electrons subtracts, is unchecked, as are the density, the permittivity and the bonds.", "properties": {}}, "caveats": ["By our own rule, a cell is partly crystallised if its cations' strongest Bragg peak is over half a perfect crystal's. Glassy ones have 0.15 to 0.4 of it, and some lie between.", "The hybrid's gaps of these glasses can miss those of real films by about 2 eV either way. Silica's is 9.9 eV against a measured 8.9 (Afanas'ev and Stesmans, 2000)."], "quench_ps": 13.8, "partly_crystallised": false, "density_g_cm3": 4.443, "optical_permittivity_zz": 4.403, "gap_ev": {"r2scan": 4.19, "hse06": 5.326, "dielectric_dependent_pbe0": 5.874, "dielectric_dependent_pbe0_with_vibrations": 5.555}, "cations": {"Sc": {"anions_around": 6.194, "median_bond_angstrom": 2.125}, "Ta": {"anions_around": 6.0, "median_bond_angstrom": 2.009}}, "largest_force_left_ev_angstrom": 0.032, "structure_from_learned_potential": {"lattice_angstrom": [[11.026, 0.0, 0.0], [0.0, 11.026, 0.0], [0.0, 0.0, 11.026]], "sites_fractional": [["Sc", 0.9761, 0.1034, 0.3794], ["O", 0.5031, 0.847, 0.0038], ["O", 0.2954, 0.0617, 0.779], ["Sc", 0.9805, 0.8793, 0.5927], ["Ta", 0.7107, 0.8924, 0.7277], ["O", 0.7108, 0.5869, 0.0004], ["O", 0.7096, 0.9634, 0.8923], ["Sc", 0.52, 0.2616, 0.3935], ["O", 0.7458, 0.7051, 0.3854], ["O", 0.0675, 0.0049, 0.5016], ["O", 0.9712, 0.6747, 0.1773], ["Ta", 0.8984, 0.174, 0.7388], ["O", 0.5157, 0.1642, 0.5659], ["O", 0.7305, 0.565, 0.66], ["Sc", 0.7204, 0.0265, 0.2436], ["Sc", 0.5139, 0.9879, 0.5258], ["Sc", 0.3545, 0.7726, 0.4466], ["O", 0.8955, 0.469, 0.4917], ["Sc", 0.3965, 0.2529, 0.1286], ["Sc", 0.5311, 0.2391, 0.7319], ["O", 0.0208, 0.2942, 0.3762], ["Sc", 0.0277, 0.6992, 0.9783], ["Sc", 0.3613, 0.4352, 0.8748], ["O", 0.6637, 0.7493, 0.8151], ["O", 0.0589, 0.2003, 0.0634], ["O", 0.727, 0.1987, 0.69], ["O", 0.8499, 0.965, 0.3609], ["Sc", 0.3949, 0.705, 0.0072], ["O", 0.2449, 0.5632, 0.8088], ["O", 0.8795, 0.8031, 0.971], ["O", 0.2019, 0.7017, 0.0493], ["O", 0.2165, 0.46, 0.4023], ["Sc", 0.2933, 0.3925, 0.5792], ["Sc", 0.9012, 0.9787, 0.9436], ["O", 0.6939, 0.3204, 0.4624], ["Sc", 0.857, 0.5412, 0.1111], ["O", 0.9885, 0.7297, 0.4678], ["O", 0.9408, 0.3898, 0.1683], ["Sc", 0.0248, 0.3303, 0.5513], ["Sc", 0.8711, 0.2301, 0.0998], ["O", 0.4271, 0.395, 0.4635], ["Sc", 0.6403, 0.5663, 0.8248], ["Sc", 0.8363, 0.3731, 0.3387], ["Sc", 0.1245, 0.5995, 0.4724], ["Sc", 0.8715, 0.7985, 0.2883], ["O", 0.7337, 0.4923, 0.2335], ["Sc", 0.6882, 0.7954, 0.9966], ["O", 0.3749, 0.3369, 0.729], ["O", 0.2873, 0.1185, 0.0466], ["Sc", 0.1512, 0.771, 0.2049], ["Sc", 0.8259, 0.6446, 0.5311], ["Sc", 0.4316, 0.0063, 0.2401], ["Sc", 0.3867, 0.5047, 0.3165], ["O", 0.1212, 0.4725, 0.6205], ["O", 0.1344, 0.8747, 0.6879], ["O", 0.1807, 0.3507, 0.9039], ["O", 0.0332, 0.9109, 0.1852], ["O", 0.073, 0.1594, 0.7301], ["O", 0.8062, 0.0545, 0.0851], ["O", 0.3715, 0.1686, 0.3037], ["O", 0.5016, 0.3694, 0.2404], ["O", 0.1294, 0.1166, 0.2762], ["O", 0.6206, 0.393, 0.7657], ["O", 0.7101, 0.3014, 0.0505], ["O", 0.6967, 0.9704, 0.5689], ["O", 0.9034, 0.1785, 0.5447], ["O", 0.4721, 0.5824, 0.899], ["Sc", 0.6533, 0.1359, 0.9869], ["O", 0.4628, 0.3565, 0.0021], ["O", 0.2277, 0.6947, 0.3455], ["Ta", 0.1464, 0.0359, 0.1259], ["Ta", 0.2127, 0.7278, 0.7436], ["O", 0.5322, 0.9172, 0.706], ["O", 0.5508, 0.0913, 0.1322], ["O", 0.7123, 0.8313, 0.1859], ["O", 0.4812, 0.6136, 0.1633], ["O", 0.4698, 0.6378, 0.409], ["O", 0.3365, 0.9415, 0.5262], ["O", 0.4901, 0.8677, 0.3487], ["O", 0.088, 0.9968, 0.9596], ["O", 0.8267, 0.7891, 0.6453], ["O", 0.5214, 0.125, 0.8687], ["Sc", 0.1809, 0.1527, 0.8836], ["Sc", 0.7516, 0.3929, 0.6317], ["O", 0.2059, 0.2394, 0.5313], ["O", 0.2719, 0.9199, 0.1838], ["O", 0.8693, 0.1754, 0.9045], ["O", 0.6003, 0.0829, 0.3718], ["Sc", 0.7257, 0.1394, 0.5084], ["O", 0.923, 0.3553, 0.7203], ["Sc", 0.1042, 0.3763, 0.0747], ["Sc", 0.4344, 0.961, 0.8533], ["Sc", 0.2097, 0.0478, 0.6116], ["Sc", 0.5952, 0.453, 0.1025], ["O", 0.2514, 0.3627, 0.18], ["O", 0.2592, 0.6796, 0.5838], ["O", 0.0011, 0.5169, 0.9739], ["O", 0.8225, 0.1908, 0.2822], ["Sc", 0.2042, 0.2737, 0.3436], ["O", 0.3244, 0.8016, 0.8454], ["O", 0.0521, 0.677, 0.7964], ["Sc", 0.5888, 0.7138, 0.2916], ["Sc", 0.0758, 0.4791, 0.8037], ["O", 0.8836, 0.9914, 0.7399]]}, "structure_after_r2scan": {"lattice_angstrom": [[10.683, 0.56, 0.025], [0.56, 10.377, 0.082], [0.025, 0.082, 11.383]], "sites_fractional": [["Sc", 0.0077, 0.0807, 0.3369], ["O", 0.4908, 0.8721, 0.0367], ["O", 0.3189, 0.0561, 0.7544], ["Sc", 0.9906, 0.9157, 0.5709], ["Ta", 0.7303, 0.8919, 0.7421], ["O", 0.7092, 0.6098, 0.0057], ["O", 0.7001, 0.974, 0.9022], ["Sc", 0.5045, 0.2378, 0.4024], ["O", 0.7055, 0.7256, 0.4369], ["O", 0.1298, 0.9701, 0.4527], ["O", 0.9615, 0.6858, 0.2249], ["Ta", 0.8771, 0.1867, 0.7355], ["O", 0.4325, 0.0899, 0.5324], ["O", 0.6686, 0.5708, 0.6507], ["Sc", 0.7247, 0.044, 0.2337], ["Sc", 0.5487, 0.9305, 0.5113], ["Sc", 0.3286, 0.7602, 0.4362], ["O", 0.9202, 0.4985, 0.4648], ["Sc", 0.3982, 0.2523, 0.1431], ["Sc", 0.4816, 0.1713, 0.6925], ["O", 0.0144, 0.2779, 0.3902], ["Sc", 0.0535, 0.7353, 0.9479], ["Sc", 0.4138, 0.4149, 0.8665], ["O", 0.6167, 0.7789, 0.8374], ["O", 0.0593, 0.2058, 0.0099], ["O", 0.6995, 0.1776, 0.6642], ["O", 0.8604, 0.9741, 0.374], ["Sc", 0.3766, 0.7239, 0.0245], ["O", 0.3097, 0.5545, 0.7485], ["O", 0.8777, 0.798, 0.996], ["O", 0.1958, 0.6853, 0.0596], ["O", 0.2456, 0.4399, 0.4191], ["Sc", 0.3043, 0.4245, 0.5952], ["Sc", 0.891, 0.9881, 0.946], ["O", 0.7099, 0.3116, 0.451], ["Sc", 0.8665, 0.5812, 0.1089], ["O", 0.9627, 0.7458, 0.4897], ["O", 0.9467, 0.4063, 0.1643], ["Sc", 0.023, 0.3153, 0.5629], ["Sc", 0.8779, 0.2448, 0.0917], ["O", 0.4812, 0.3345, 0.5592], ["Sc", 0.635, 0.5832, 0.8319], ["Sc", 0.8399, 0.3852, 0.3357], ["Sc", 0.0931, 0.5888, 0.4612], ["Sc", 0.8452, 0.7888, 0.3378], ["O", 0.7233, 0.5381, 0.2394], ["Sc", 0.6816, 0.8119, 0.016], ["O", 0.3277, 0.3026, 0.7374], ["O", 0.3012, 0.1153, 0.0298], ["Sc", 0.1224, 0.7766, 0.2022], ["Sc", 0.8125, 0.6362, 0.5669], ["Sc", 0.4402, 0.9693, 0.2009], ["Sc", 0.351, 0.5184, 0.2844], ["O", 0.1055, 0.4674, 0.6288], ["O", 0.1442, 0.8991, 0.6732], ["O", 0.2221, 0.3798, 0.9219], ["O", 0.0299, 0.9559, 0.1949], ["O", 0.0546, 0.2124, 0.7509], ["O", 0.8013, 0.0721, 0.0789], ["O", 0.3698, 0.1525, 0.299], ["O", 0.4904, 0.3683, 0.2599], ["O", 0.1321, 0.1573, 0.2234], ["O", 0.5817, 0.3975, 0.7881], ["O", 0.7192, 0.3385, 0.0538], ["O", 0.746, 0.9344, 0.5741], ["O", 0.9369, 0.1205, 0.5657], ["O", 0.4795, 0.5758, 0.9417], ["Sc", 0.636, 0.1814, 0.9801], ["O", 0.487, 0.3383, 0.0197], ["O", 0.2072, 0.6765, 0.3298], ["Ta", 0.1523, 0.045, 0.0909], ["Ta", 0.2618, 0.7509, 0.7075], ["O", 0.557, 0.9616, 0.6979], ["O", 0.5582, 0.1044, 0.1391], ["O", 0.6993, 0.8411, 0.2081], ["O", 0.4605, 0.63, 0.1724], ["O", 0.452, 0.6085, 0.4069], ["O", 0.3745, 0.8407, 0.5913], ["O", 0.4667, 0.8607, 0.3524], ["O", 0.0836, 0.9419, 0.967], ["O", 0.8313, 0.7365, 0.7175], ["O", 0.5025, 0.1423, 0.8675], ["Sc", 0.2195, 0.1933, 0.8484], ["Sc", 0.6559, 0.3843, 0.6201], ["O", 0.204, 0.2271, 0.5327], ["O", 0.2721, 0.9013, 0.1595], ["O", 0.8304, 0.1924, 0.8929], ["O", 0.6196, 0.0715, 0.3894], ["Sc", 0.7629, 0.1179, 0.4934], ["O", 0.8542, 0.357, 0.6701], ["Sc", 0.111, 0.3914, 0.0661], ["Sc", 0.4633, 0.95, 0.8572], ["Sc", 0.2545, 0.0389, 0.5835], ["Sc", 0.5876, 0.4791, 0.0977], ["O", 0.2458, 0.3871, 0.1885], ["O", 0.2305, 0.6593, 0.5584], ["O", 0.0128, 0.5421, 0.9669], ["O", 0.8363, 0.1976, 0.2655], ["Sc", 0.2032, 0.2683, 0.3506], ["O", 0.3411, 0.7999, 0.8483], ["O", 0.1073, 0.6949, 0.7874], ["Sc", 0.5865, 0.6811, 0.3087], ["Sc", 0.1266, 0.5024, 0.8004], ["O", 0.889, 0.984, 0.7578]]}, "run_times": ["r²SCAN and HSE06 on the channel's crystal in our DFT code (8 atoms): 279 s on 16 vCPUs (AMD EPYC).", "melt and quench of the insulator on the channel with PET-MAD, 10 runs (246 atoms): 811 to 1,333 s each on 16 vCPUs (AMD EPYC, Intel Xeon).", "r²SCAN relaxation of the stack in our DFT code, 10 runs (246 atoms): 301 to 502 s each on 16 vCPUs (AMD EPYC).", "melt, quench and vibrations of the glass with PET-MAD, on its energy's gradient, 6 runs (104 atoms): 2,960 to 3,583 s each on 4 vCPUs (AMD EPYC).", "r²SCAN relaxation of the glass in our DFT code, 6 runs (104 atoms): 109 to 654 s each on 16 vCPUs (AMD EPYC, Intel Xeon).", "levels of the glass in our DFT code, once with HSE06 and twice with dielectric-dependent PBE0, 6 runs (104 atoms): 210 to 414 s each on 16 vCPUs (AMD EPYC)."]}